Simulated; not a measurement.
{"formula": "Pb(OH)Br", "space_group": "Pnma", "property": "Seebeck coefficient against doping and temperature", "of": {"carriers": "holes"}, "method": {"name": "Boltzmann equation at a constant relaxation time, on r²SCAN's bands with spin–orbit coupling", "program": "The DFT code and BoltzTraP2 26.3.1", "known_error": "In our only tests with gaps over 1 eV in r²SCAN, on three oxides and TiCoSb, whose gaps reach 2.2 eV, it fell short of all 14 measured coefficients, typically by a third. Our checks add no k-points between the lines that a note describes, so a value can occasionally be off by several times what they show, above all where many bands cross near an edge, as in a supercell."}, "notes": ["Each mass is that of one parabolic band with as many holes and the same conductivity or Seebeck coefficient.", "The values without an axis are for grains of all orientations side by side.", "While one sign of carrier conducts, the coefficient depends on how the relaxation time changes with energy, and not on its length. The second set of values has scattering in proportion to the density of states, which in doped crystals missed measurements by more, nearly always falling short, and sometimes had the wrong sign.", "Doping only moves the Fermi level in the static crystal's bands, which is crude at 10²¹ per cm³. Phonon drag and polarons are left out, and whether the crystal can be so doped or so heated isn't calculated.", "The remaining notes are on the crystal's structure and ground state.", "The gap in r²SCAN is typically 20 to 30% too narrow, by our tests.", "With spin–orbit coupling a gap in r²SCAN is usually too narrow, so it needn't be nearer the real one than the gap without."], "caution": "Some of these results are doubtful; see the notes after them.", "structure": {"cell": {"a": 7.447, "b": 4.11, "c": 10.078}, "sites": [["Pb", "4c", 0.1954, 0.25, 0.0822], ["O", "4c", 0.3794, 0.25, 0.4612], ["H", "4c", 0.3018, 0.25, 0.3842], ["Br", "4c", 0.4418, 0.25, 0.8187]], "relaxed_in": "r²SCAN", "starting_structure": "a calculated one from the Materials Project"}, "values": {"net_doping_per_cm3": [1e+18, 1e+19, 1e+20, 1e+21], "seebeck_coefficient_microvolt_per_K": {"300 K": [641, 443, 249, 82], "600 K": [724, 525, 328, 143], "900 K": [771, 573, 375, 183]}, "seebeck_coefficient_with_scattering_by_density_of_states_microvolt_per_K": {"300 K": [584, 386, 195, 37], "600 K": [668, 470, 273, 89], "900 K": [718, 520, 322, 132]}, "seebeck_coefficient_by_axis_microvolt_per_K": {"a": {"300 K": [675, 477, 281, 106], "600 K": [751, 552, 355, 162], "900 K": [788, 590, 392, 195]}, "b": {"300 K": [615, 417, 222, 47], "600 K": [700, 502, 306, 130], "900 K": [767, 568, 372, 190]}, "c": {"300 K": [635, 438, 244, 75], "600 K": [709, 511, 313, 121], "900 K": [747, 549, 351, 154]}}, "conductivity_over_relaxation_time_1e18_per_ohm_m_s": {"300 K": [0.018, 0.18, 1.7, 14], "600 K": [0.013, 0.13, 1.3, 11], "900 K": [0.01, 0.1, 0.99, 8.7]}, "conductivity_over_relaxation_time_by_axis_1e18_per_ohm_m_s": {"a": {"300 K": [0.017, 0.17, 1.8, 19], "600 K": [0.017, 0.17, 1.7, 16], "900 K": [0.014, 0.14, 1.4, 13]}, "b": {"300 K": [0.019, 0.19, 1.8, 11], "600 K": [0.012, 0.12, 1.1, 8.1], "900 K": [0.0081, 0.08, 0.79, 6.6]}, "c": {"300 K": [0.017, 0.17, 1.7, 13], "600 K": [0.012, 0.12, 1.2, 9.3], "900 K": [0.0082, 0.082, 0.8, 6.7]}}, "fermi_level_below_the_valence_band_top_eV": {"300 K": [-0.13, -0.07, 0.0, 0.1], "600 K": [-0.32, -0.2, -0.08, 0.07], "900 K": [-0.54, -0.36, -0.18, 0.02]}, "conductivity_mass_in_electron_masses": {"300 K": [1.6, 1.6, 1.6, 2.0], "600 K": [2.1, 2.1, 2.1, 2.6], "900 K": [2.8, 2.8, 2.9, 3.3]}, "seebeck_mass_in_electron_masses": {"300 K": [3.1, 3.1, 3.1, 2.9], "600 K": [3.0, 3.0, 3.0, 2.8], "900 K": [2.9, 2.9, 2.9, 2.8]}, "highest_power_factor_over_relaxation_time_1e10_W_per_m_K2_s": {"300 K": 13, "600 K": 23, "900 K": 29}, "doping_at_that_power_factor_per_cm3": {"300 K": 3e+20, "600 K": 6e+20, "900 K": 1e+21}, "seebeck_coefficient_at_that_power_factor_microvolt_per_K": {"300 K": 161, "600 K": 177, "900 K": 183}, "gap_of_these_bands_eV": 3.25}, "ground_state": {"method": "r²SCAN", "program": "dft", "energy_above_hull_meV_per_atom": 0, "magnetic_order": "none"}, "notes_on_the_results": {"notes": ["The bands have a gap of 3.25 eV, against a gap of 3.61 eV without spin–orbit coupling.", "Within 0.3 eV of their top, the valence bands have maxima at Γ (one valley), at a point near k = (0, 0.32, 0) (2 valleys, 0.01 eV lower) and at a point near k = (0.5, 0.11, 0) (2 valleys, 0.22 eV lower). Here k is in the reciprocal axes of the conventional cell. Valleys with a barrier of under 15 meV between them count as one. Where two bands cross, the interpolation can make the crossing look like a valley.", "The sums count the calculated bands' states within 1.2 eV of the band edges, with BoltzTraP2's limit on the Fermi function's argument (fd._FD_XMAX) set to 60. For the second set, our script finds the mean squared velocity at each energy in bins of 0.005 meV, on up to eight randomly shifted k-meshes.", "BoltzTraP2 interpolated the bands from 507 k-points that symmetry leaves distinct, and misses further points near the edges by about 1 meV. The crystal's lattice planes lie up to 10.1 Å apart, so each k-point near a band edge was put on a line of 12 across the zone, at right angles to those planes. As a check, the sums were repeated with lines of half as many, and with a Fourier series that is smoother from one line to the next, each time with other random shifts. That changes the given tables of Seebeck coefficients and conductivities by 2% or less, with a coefficient's size taken as at least 86 μV/K and at most 500.", "The highest power factor is sought among the dopings of 10¹⁷ to 10²¹ per cm³ that give the coefficient the carriers' own sign, and leave the Fermi level within 0.5 eV of the gap. At 900 K it is still rising at one of those limits."]}, "run_times": {"this_property": ["r²SCAN+SOC single point with band energies, 4 runs (16 atoms, 36 k-points): from 7 s (bands at 4 k-points) to 28 s (bands at 152 k-points) on 16 vCPUs (AMD EPYC), summing to 64 s.", "r²SCAN+SOC single point with band energies, 2 runs (16 atoms, 36 k-points): 45 s (bands at 144 k-points) and 1.7 min (bands at 143 k-points) on 16 vCPUs (Intel Xeon).", "BoltzTraP2, band interpolation and Boltzmann transport, 3 runs (16 atoms, 14 bands): from 17 s (507 irreducible k-points) to 28 s (360 irreducible k-points) on 4 vCPUs (AMD EPYC), summing to 72 s.", "BoltzTraP2, band interpolation and search for valleys (16 atoms, 14 bands, 226 irreducible k-points): 7 s on 4 vCPUs (AMD EPYC).", "Together these used 61 vCPU-minutes."]}}